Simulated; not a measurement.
{"formula": "AuAsO4", "space_group": "C2/c", "property": "quasiparticle band gap", "method": {"name": "G₀W₀ from r²SCAN, without phonons or spin–orbit coupling, but for the values that name the coupling", "program": "dft", "known_error": "In our tests on 25 oxides such as SnO₂, CaO and LaAlO₃, G₀W₀ from r²SCAN missed 12 measured band gaps by 0.4 eV on average, either way, and lay 0.3 above 13 edges of absorption."}, "notes": ["For the gap with spin–orbit coupling, each band edge is moved as the coupling moves it in r²SCAN.", "Excitons absorb light below this gap: by some tens of meV in a covalent semiconductor, by up to several tenths of an eV in an oxide, and by 1 to 4 eV where molecular ions or separate groups, such as NO₂⁻ or VO₄³⁻, hold them.", "The DFT code gives the quasiparticle levels, and our own scripts extrapolate them in plane waves and k-points and interpolate them onto a denser mesh of k-points.", "Coordinates of k are in the reciprocal axes of the conventional cell."], "caution": "Some of these results are doubtful; see the notes after them.", "values": {"band_gap_eV": 4.3, "gap_type": "indirect, but nearly direct", "valence_top_at": "zone-boundary point k = (1, 0, 0)", "conduction_bottom_at": "near k = (0.86, 0, −0.33)", "least_direct_gap_eV": 4.35, "least_direct_gap_at": "near k = (0.86, 0.05, −0.28)", "numerical_error_eV": 0.06, "quasiparticle_weight_at_valence_top": 0.75, "quasiparticle_weight_at_conduction_bottom": 0.77, "gap_between_the_same_states_in_r²SCAN_eV": 2.37, "gap_between_the_same_states_with_bare_exchange_eV": 12.1, "band_gap_with_spin_orbit_eV": 4.32, "least_direct_gap_with_spin_orbit_eV": 4.37}, "structure": {"cell": {"a": 8.031, "b": 5.879, "c": 7.849, "beta": 96.33}, "sites": [["Au", "4c", 0.25, 0.25, 0], ["As", "4e", 0, 0.0658, 0.25], ["O", "8f", 0.0212, 0.2291, 0.0743], ["O", "8f", 0.1808, 0.0861, 0.7826]], "relaxed_in": "r²SCAN", "starting_structure": "a calculated one from the Materials Project"}, "ground_state": {"method": "r²SCAN", "program": "dft", "energy_above_hull_meV_per_atom": 0, "band_gap_eV": 2.37, "band_gap_with_spin_orbit_eV": 2.39, "magnetic_order": "none"}, "notes_on_the_results": {"notes": ["Other k-points, in another valley or along a flat band, lie so near an edge in energy that whether the gap is direct is too close to tell. Taken at face value, the valence band is 0.04 eV lower at a point near k = (0.81, 0, −0.28) than at the zone-boundary point k = (1, 0, 0).", "On 32 k-points, with the screening and the empty bands cut off at 100 eV, G₀W₀'s gap is an unconverged 4.23 eV. Extrapolating the mesh, from 16 and 32 points, changes that by −0.01 eV. Extrapolating the basis, by runs with harder PAW files and cutoffs of up to 260 eV on a coarser mesh, and by a remainder that is fitted to higher cutoffs in small cells, changes it by +0.08 eV. An edge lies between the mesh's points, where the correction is interpolated. The numerical error is about ±0.06 eV, mostly from the basis.", "Spin–orbit coupling changes r²SCAN's gap by under 0.02 eV."]}, "run_times": {"this_property": ["G₀W₀@r²SCAN quasiparticle energies with their ground state, 4 runs (12 atoms): from 12 s (4 k-points, 476 bands, 100 eV screening cutoff) to 34 s (4 k-points, 944 bands, 165 eV screening cutoff) on 4 vCPUs (AMD EPYC), summing to 91 s.", "G₀W₀@r²SCAN quasiparticle energies with their ground state, 2 runs (12 atoms): 15 s (32 k-points, 476 bands, 100 eV screening cutoff) and 27 s (4 k-points, 1,811 bands, 260 eV screening cutoff) on 16 vCPUs (AMD EPYC).", "r²SCAN single point with band energies, 2 runs (12 atoms, 48 k-points): 8 s (bands at 2 k-points) and 11 s (bands at 10 k-points) on 4 vCPUs.", "r²SCAN+SOC single point with band energies (12 atoms, 48 k-points, with a search for the band edges over many further k-points): 15 s on 16 vCPUs (AMD EPYC).", "Together these used 23 vCPU-minutes."]}}